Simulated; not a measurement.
{"formula": "Ca2MgO3", "space_group": "P-3m1", "property": "spin–orbit splittings at the band edges", "method": {"name": "r²SCAN with spin–orbit coupling", "program": "dft", "known_error": "In our tests on 11 semiconductors with no atom heavier than tellurium, r²SCAN's split-off energies were typically 5% under the measured ones (in Carrier and Wei, arXiv:cond-mat/0403409), while its gaps are usually too narrow, and its spin splittings have had only one test against measurement (Sakano et al., arXiv:1205.3005)."}, "notes": ["The bands, and so the gap, were made self-consistent with spin–orbit coupling, with no atom moved.", "The crystal has an inversion, which with time reversal keeps every level twofold, so no band's spins are split.", "The remaining notes are on the crystal's structure and ground state.", "The gap in r²SCAN is typically 20 to 30% too narrow, by our tests."], "structure": {"cell": {"a": 3.257, "c": 7.999}, "sites": [["Ca", "2d", "1/3", "2/3", 0.323], ["Mg", "1a", 0, 0, 0], ["O", "1b", 0, 0, 0.5], ["O", "2d", "1/3", "2/3", 0.8536]], "relaxed_in": "r²SCAN", "starting_structure": "a calculated one from the Open Quantum Materials Database"}, "values": {"r²SCAN_gap_without_the_coupling_eV": 4.6, "r²SCAN_gap_with_the_coupling_eV": 4.59, "valence_top_at": "Γ", "conduction_bottom_at": "M", "valence_spin_splitting_meV": 0, "valence_spin_splitting_coefficient_α_eV_Å": 0, "conduction_spin_splitting_meV": 0, "conduction_spin_splitting_coefficient_α_eV_Å": 0}, "ground_state": {"method": "r²SCAN", "program": "dft", "energy_above_hull_meV_per_atom": 80, "magnetic_order": "none"}, "notes_on_the_results": {"notes": ["Without the coupling, the valence edge at Γ has three levels within 105 meV. With it, the second pair of levels there lies 95 meV lower than the first, and the third 123 meV lower. The closest fit to one threefold level has a split-off energy of 39 meV. That doesn't count as a value, since unrelated levels can fit so small an energy by chance.", "Without the coupling, the conduction edge isn't a threefold level that lies clear of the other bands, so it gets no split-off energy."]}, "run_times": {"this_property": ["r²SCAN+SOC single point with band energies (6 atoms, 144 k-points, with a search for the band edges over many further k-points): 7 s on 16 vCPUs (AMD EPYC)."]}}